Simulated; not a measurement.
{"material": "amorphous SiO₂/largely crystalline HfO₂ with an oxide layer of 75% Ba and 25% V", "family": "dipole layers between amorphous silica and largely crystalline hafnia", "design": {"dopant": "V", "codopant": "Ba", "share": 75}, "added_cations_1e14_per_cm2": {"Ba": 5.44, "V": 1.81}, "method": "Learned potentials made this structure. NEP89 quenched the two films, and PET-MAD relaxed them, and then, with every mass set to 25 u, melted the middle of the stack at 5000 K, held it at 3200 K for 4.5 ps, cooled it to 1400 K in 9 ps and then to 100 K, and relaxed it. r²SCAN at 500 eV (PAW, Γ point, dipole correction) then relaxed it for up to 12 steps, towards 0.12 eV/Å. Atoms tagged 0 stayed where the potentials put them, and those tagged 2 moved as one body. The undoped stacks' and crystalline oxides' values were calculated beforehand in the DFT code, with the same PAW files. A threshold shift is the vacuum step of a blank, which is the same stack with a layer of HfO₂, less this stack's.", "check_against_measurements": "This method missed its check: for six elements, differences between mean shifts were 0.32 V off, where 0.25 was allowed and predicting no change gives 0.44. That supports a large change's direction, and not its size. The other quantities are unchecked. No measured shift was compared for Ba. No measured shift was compared for V.", "limits": "There is no silicon channel, gate metal or fixed charge, and the layer was put at the interface by hand. The potentials have no explicit long-range electrostatics. PET-MAD's energies favour large dipoles more than r²SCAN's do, so it probably exaggerates differences between layers. The slab's free faces can set its gap. The melt's height is fixed by an assumed volume for each oxide, which the added thickness mostly repeats.", "note": "This is one small glass. Its step scatters from glass to glass by 0.6 to 1.2 V, depending on the layer, so only the mean of many is a prediction. A state's shares are as the DFT code divides it among the atoms, and another division would give other shares.", "zero_of_the_shifts": "The blank only adds HfO₂ to HfO₂, which should shift nothing, yet its vacuum step lies 0.26 ± 0.05 V from that of the stack with no layer, for an unknown cause. So the zero of these shifts is unsure by about that much, and those from the blank were mostly more negative than the measured ones.", "threshold_shift_of_all_cells_V": {"mean": -1.229, "standard_error": 0.091, "cells": 128, "mean_from_the_stack_with_no_layer": -0.965}, "r2SCAN": {"vacuum_step_hafnia_less_silica_eV": 0.918, "slab_gap_eV": 2.591, "highest_filled_state_shares": {"Si": 0.0, "O": 0.95, "Hf": 0.05, "Ba": 0.0, "V": 0.0}, "lowest_empty_state_shares": {"Si": 0.0, "O": 0.26, "Hf": 0.04, "Ba": 0.0, "V": 0.69}, "threshold_shift_V": -2.696, "largest_force_left_eV_per_angstrom": 0.117, "dopants": {"Ba": {"effective_coordination_number": 5.45, "oxygen_bond_angstrom": 2.703, "share_of_its_oxygens_on_Si": 0.53, "share_of_its_oxygens_on_Hf": 0.53}, "V": {"effective_coordination_number": 4.08, "oxygen_bond_angstrom": 1.736, "share_of_its_oxygens_on_Si": 0.11, "share_of_its_oxygens_on_Hf": 0.67}}, "Si_O_Si_bridges": 43, "oxygens_on_one_Si": 10, "O_O_bonds": 0}, "structure_from_the_learned_potentials": {"cell_angstrom": [10.5, 10.5, 30.0], "elements": "Si O O Si O O O O O O O O O O Si O O O O Si O Si O Si O O O Si O O Si O Si Si O O O O O Si O O Si Si Si Si Si O O O O O O Si Si O O O Si Si Si Si O O O O O O Si Si O O O O O Hf O O Hf Hf O O O Hf Hf O Hf O Hf O O Hf O O O O O O O O O O Hf Hf O Hf O Hf Hf Hf O O Hf O O O O O O O O Hf O O O O O O Hf O O Hf O Hf Hf O Hf O Hf Hf Hf O O O O O O Ba O V O O Ba Ba O O O Ba O Ba Ba V O", "tags": "0110000011001011011111110101001001100110111010111110011011000011000001101222211212122212221112222212212111211111211122111211212112221111222121221111111111111111111", "positions_angstrom": [[5.218, 5.362, 8.235], [3.616, 5.911, 11.977], [9.508, 3.177, 9.35], [4.324, 3.213, 6.346], [1.137, 1.319, 6.162], [6.629, 0.207, 6.364], [0.399, 10.289, 8.316], [4.559, 6.758, 7.676], [3.359, 3.952, 10.127], [8.421, 3.163, 14.585], [2.836, 3.386, 5.704], [2.194, 7.564, 6.892], [1.1, 8.781, 10.179], [7.838, 1.337, 8.481], [1.906, 3.536, 9.557], [9.131, 5.774, 10.286], [4.456, 1.588, 6.475], [9.132, 8.475, 10.061], [4.029, 0.152, 13.166], [10.076, 3.096, 14.587], [5.314, 5.602, 9.81], [4.699, 0.476, 10.07], [3.084, 0.338, 10.22], [9.03, 7.153, 11.174], [0.028, 6.51, 5.743], [7.01, 1.036, 15.496], [10.154, 7.907, 7.897], [2.612, 9.265, 10.261], [5.563, 3.87, 5.47], [4.366, 4.037, 7.768], [1.274, 2.286, 12.266], [4.326, 9.26, 6.523], [7.028, 4.199, 6.172], [9.864, 4.745, 9.288], [3.159, 8.659, 11.658], [3.38, 8.829, 8.888], [7.637, 2.713, 6.38], [5.152, 1.832, 10.735], [0.257, 4.41, 15.215], [1.472, 2.885, 6.44], [7.601, 7.149, 20.644], [5.355, 9.774, 11.027], [4.497, 9.268, 12.404], [0.607, 7.782, 6.573], [6.207, 2.662, 11.659], [0.201, 0.11, 6.694], [6.945, 2.437, 14.669], [6.535, 2.045, 13.12], [0.028, 3.049, 12.961], [0.138, 1.727, 15.231], [1.406, 0.681, 12.749], [1.792, 2.91, 8.032], [9.182, 0.542, 6.383], [4.332, 4.912, 11.035], [8.6, 1.904, 9.888], [9.522, 5.233, 7.793], [7.498, 2.787, 10.739], [1.336, 2.512, 10.688], [10.381, 8.952, 9.129], [7.81, 1.194, 6.88], [5.103, 0.162, 6.916], [3.623, 8.076, 7.462], [0.97, 4.868, 9.555], [9.251, 0.762, 10.742], [5.194, 0.178, 8.524], [0.514, 9.245, 5.859], [6.644, 5.122, 7.467], [0.252, 3.848, 5.967], [9.777, 5.136, 6.206], [2.778, 1.053, 13.672], [2.703, 2.608, 13.089], [8.309, 4.967, 5.484], [3.832, 4.267, 20.928], [5.395, 8.458, 22.706], [5.396, 5.74, 22.521], [1.898, 6.994, 24.103], [1.897, 5.74, 22.521], [2.945, 5.126, 15.908], [8.82, 8.634, 20.229], [5.393, 1.738, 24.094], [5.838, 3.43, 15.302], [3.643, 0.446, 24.459], [8.132, 5.505, 18.472], [7.144, 9.576, 22.991], [0.145, 4.331, 23.009], [1.892, 3.214, 22.712], [1.436, 1.531, 16.834], [7.142, 2.886, 24.529], [8.892, 1.739, 24.097], [8.895, 3.217, 22.716], [3.604, 9.833, 20.933], [1.297, 4.714, 17.063], [4.928, 4.421, 18.575], [7.144, 8.14, 24.525], [1.888, 0.49, 22.508], [8.899, 5.745, 22.527], [8.892, 0.492, 22.508], [1.897, 8.461, 22.705], [1.958, 1.683, 19.803], [0.143, 2.885, 24.53], [5.393, 0.488, 22.507], [2.707, 0.849, 15.25], [3.645, 4.328, 23.001], [1.644, 6.209, 20.397], [0.011, 9.856, 20.729], [5.423, 5.514, 20.297], [3.646, 8.142, 24.524], [1.813, 10.149, 19.914], [8.809, 5.578, 20.357], [10.127, 7.993, 16.526], [7.196, 9.844, 20.772], [3.028, 2.837, 17.296], [5.396, 6.992, 24.104], [9.198, 9.91, 16.058], [7.976, 0.714, 18.195], [7.139, 4.447, 20.881], [7.142, 0.444, 24.464], [3.648, 5.697, 24.476], [2.07, 4.849, 18.997], [5.84, 6.091, 16.302], [0.352, 2.982, 17.659], [3.646, 9.577, 22.987], [4.513, 9.511, 18.66], [1.314, 10.389, 17.926], [7.146, 5.697, 24.481], [6.666, 9.095, 16.859], [8.896, 8.463, 22.713], [0.056, 4.53, 20.852], [7.252, 6.981, 17.512], [5.395, 3.213, 22.71], [0.153, 5.698, 24.484], [1.892, 1.738, 24.096], [8.483, 7.092, 15.867], [3.347, 3.062, 19.37], [4.673, 4.501, 16.589], [3.724, 6.728, 20.434], [0.147, 9.579, 22.989], [0.14, 0.444, 24.465], [8.898, 6.996, 24.11], [5.344, 0.079, 20.312], [7.145, 4.331, 23.006], [10.276, 7.095, 20.408], [3.643, 2.886, 24.525], [0.15, 8.142, 24.523], [5.632, 7.084, 18.945], [5.49, 4.097, 11.885], [8.788, 8.343, 18.294], [9.766, 9.804, 13.323], [4.901, 1.803, 19.663], [3.912, 7.873, 18.924], [0.734, 8.277, 14.968], [3.502, 7.365, 17.444], [9.681, 2.063, 19.996], [6.65, 8.145, 9.431], [10.064, 7.307, 12.349], [7.49, 7.314, 11.59], [0.48, 6.436, 17.394], [4.278, 9.255, 15.852], [2.083, 8.12, 19.481], [1.636, 6.222, 13.562], [6.798, 6.234, 13.834], [7.74, 10.439, 16.751], [5.172, 8.332, 13.462]]}, "structure_after_r2SCAN": {"cell_angstrom": [10.5, 10.5, 30.0], "elements": "Si O O Si O O O O O O O O O O Si O O O O Si O Si O Si O O O Si O O Si O Si Si O O O O O Si O O Si Si Si Si Si O O O O O O Si Si O O O Si Si Si Si O O O O O O Si Si O O O O O Hf O O Hf Hf O O O Hf Hf O Hf O Hf O O Hf O O O O O O O O O O Hf Hf O Hf O Hf Hf Hf O O Hf O O O O O O O O Hf O O O O O O Hf O O Hf O Hf Hf O Hf O Hf Hf Hf O O O O O O Ba O V O O Ba Ba O O O Ba O Ba Ba V O", "tags": "0110000011001011011111110101001001100110111010111110011011000011000001101222211212122212221112222212212111211111211122111211212112221111222121221111111111111111111", "positions_angstrom": [[5.218, 5.362, 8.235], [3.588, 5.986, 11.954], [9.474, 3.182, 9.331], [4.324, 3.213, 6.346], [1.137, 1.319, 6.162], [6.629, 0.207, 6.364], [0.399, 10.289, 8.316], [4.559, 6.758, 7.676], [3.319, 4.029, 10.113], [8.215, 3.125, 14.368], [2.836, 3.386, 5.704], [2.194, 7.564, 6.892], [1.098, 8.757, 10.176], [7.838, 1.337, 8.481], [1.892, 3.557, 9.547], [9.083, 5.765, 10.264], [4.456, 1.588, 6.475], [9.091, 8.493, 10.006], [3.927, 0.188, 13.114], [9.869, 3.052, 14.343], [5.296, 5.634, 9.795], [4.649, 0.544, 10.03], [3.041, 0.356, 10.16], [8.877, 7.169, 11.086], [0.028, 6.51, 5.743], [6.659, 1.16, 15.423], [10.154, 7.907, 7.897], [2.604, 9.278, 10.252], [5.563, 3.87, 5.47], [4.366, 4.037, 7.768], [1.137, 2.208, 12.159], [4.326, 9.26, 6.523], [7.028, 4.199, 6.172], [9.835, 4.742, 9.291], [3.208, 8.686, 11.618], [3.38, 8.829, 8.888], [7.637, 2.713, 6.38], [5.068, 1.964, 10.553], [0.009, 4.426, 14.863], [1.472, 2.885, 6.44], [7.263, 7.122, 20.196], [5.362, 9.914, 11.002], [4.526, 9.357, 12.359], [0.607, 7.782, 6.573], [6.118, 2.691, 11.563], [0.201, 0.11, 6.694], [6.709, 2.485, 14.504], [6.325, 1.97, 12.984], [-0.193, 2.927, 12.718], [-0.038, 1.706, 14.997], [1.316, 0.603, 12.605], [1.792, 2.91, 8.032], [9.182, 0.542, 6.383], [4.302, 4.98, 11.023], [8.587, 1.909, 9.879], [9.522, 5.233, 7.793], [7.474, 2.757, 10.732], [1.326, 2.475, 10.598], [10.381, 8.952, 9.129], [7.81, 1.194, 6.88], [5.103, 0.162, 6.916], [3.623, 8.076, 7.462], [0.936, 4.875, 9.554], [9.275, 0.751, 10.678], [5.194, 0.178, 8.524], [0.514, 9.245, 5.859], [6.644, 5.122, 7.467], [0.252, 3.848, 5.967], [9.777, 5.136, 6.206], [2.617, 1.018, 13.614], [2.505, 2.575, 13.052], [8.309, 4.967, 5.484], [3.532, 4.226, 20.521], [5.057, 8.47, 22.308], [5.058, 5.751, 22.124], [1.56, 7.006, 23.706], [1.559, 5.752, 22.124], [2.689, 5.216, 15.504], [8.499, 8.638, 19.944], [5.055, 1.75, 23.697], [5.656, 3.593, 15.006], [3.305, 0.457, 24.062], [7.917, 5.516, 18.055], [6.806, 9.588, 22.594], [-0.193, 4.343, 22.612], [1.554, 3.225, 22.315], [1.168, 1.481, 16.712], [6.803, 2.898, 24.131], [8.554, 1.75, 23.7], [8.556, 3.229, 22.319], [3.238, 9.849, 20.536], [1.05, 4.705, 16.694], [4.639, 4.442, 18.18], [6.806, 8.152, 24.128], [1.55, 0.502, 22.111], [8.561, 5.757, 22.13], [8.553, 0.503, 22.111], [1.559, 8.472, 22.308], [1.744, 1.493, 18.919], [-0.196, 2.897, 24.133], [5.055, 0.5, 22.11], [2.499, 0.769, 15.175], [3.306, 4.34, 22.604], [1.304, 6.17, 20.022], [-0.294, 9.865, 20.349], [5.12, 5.522, 19.938], [3.308, 8.154, 24.126], [1.467, 10.009, 19.437], [8.501, 5.563, 19.955], [10.09, 8.23, 16.388], [6.831, 9.814, 20.397], [2.707, 2.978, 16.866], [5.057, 7.004, 23.707], [8.872, 10.011, 15.763], [7.772, 0.763, 17.998], [6.826, 4.438, 20.479], [6.803, 0.456, 24.067], [3.31, 5.709, 24.079], [1.774, 4.819, 18.636], [5.634, 6.263, 15.968], [0.045, 2.999, 17.319], [3.308, 9.589, 22.59], [4.103, 9.479, 18.289], [0.753, 10.086, 17.462], [6.808, 5.709, 24.084], [6.397, 9.174, 16.695], [8.558, 8.475, 22.316], [-0.252, 4.516, 20.454], [7.108, 7.097, 17.207], [5.057, 3.224, 22.312], [-0.185, 5.71, 24.087], [1.553, 1.75, 23.698], [8.369, 7.285, 15.654], [3.127, 3.081, 18.898], [4.433, 4.692, 16.208], [3.399, 6.704, 20.083], [-0.192, 9.591, 22.592], [-0.198, 0.456, 24.067], [8.56, 7.007, 23.712], [4.993, 0.065, 19.93], [6.806, 4.343, 22.609], [9.95, 7.084, 20.061], [3.304, 2.898, 24.128], [-0.188, 8.153, 24.126], [5.324, 7.088, 18.597], [5.465, 4.141, 11.83], [8.576, 8.445, 18.014], [9.554, 9.896, 13.201], [4.636, 1.789, 19.239], [3.622, 7.799, 18.585], [0.62, 8.472, 14.765], [3.205, 7.236, 17.122], [9.295, 2.039, 19.707], [6.566, 8.265, 9.318], [9.776, 7.323, 12.359], [7.308, 7.311, 11.353], [0.304, 6.488, 16.994], [4.059, 9.148, 15.623], [1.744, 8.047, 19.093], [1.457, 6.35, 13.428], [6.902, 6.242, 13.713], [7.47, 10.511, 16.553], [5.297, 8.448, 13.36]]}, "run_times": ["melt and quench of 2 cells with the learned potential PET-MAD, 64 runs (163 atoms): 2,195 to 5,053 s each on 4 vCPUs (AMD EPYC, Intel Xeon).", "r²SCAN relaxation, 128 runs (163 atoms): 127 to 901 s each on 16 vCPUs (AMD EPYC, Intel Xeon).", "HSE06 single point, 4 runs (163 atoms): 440 to 866 s each on 16 vCPUs (AMD EPYC, Intel Xeon)."]}